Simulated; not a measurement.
{"formula": "Fe4Ru8GaSi3", "space_group": "R-3m", "property": "plasma frequency and Fermi velocity", "method": {"name": "r²SCAN", "program": "The DFT code and BoltzTraP2 26.3.1", "known_error": "In our tests on 28 metals, its plasma frequencies missed the measured ones by 13% in the median and were mostly too high, most of all in the magnets Fe and FeSn, at 1.7 and 2.6 times the measured."}, "notes": ["BoltzTraP2 interpolated the bands from 5753 irreducible k-points. The sums over the Fermi surface are at 300 K, without spin–orbit coupling. The plasma frequency is Drude's, unscreened. All electrons are taken to have one mean free path λ, which isn't calculated. Correlations that make electrons heavier are left out.", "These are the figures of the magnetic order that is given, and can change much with that order.", "The remaining notes are on the crystal's structure and ground state.", "r²SCAN can give a metal moments that are too large, or that the real one lacks, and can choose the wrong order."], "structure": {"cell": {"a": 4.166, "c": 40.827}, "sites": [["Fe", "6c", 0, 0, 0.1253], ["Fe", "6c", 0, 0, 0.3747], ["Ru", "6c", 0, 0, 0.0643], ["Ru", "6c", 0, 0, 0.1875], ["Ru", "6c", 0, 0, 0.3108], ["Ru", "6c", 0, 0, 0.438], ["Ga", "3a", 0, 0, 0], ["Si", "3b", 0, 0, 0.5], ["Si", "6c", 0, 0, 0.2496]], "relaxed_in": "r²SCAN", "starting_structure": "a calculated one, made by putting other elements into a structure from the Materials Project or the Crystallography Open Database and relaxing it with the learned potential PET-OMat"}, "values": {"plasma_frequency_eV": 3.64, "rms_fermi_velocity_1e5_m_per_s": 3.12, "resistivity_times_mean_free_path_1e-16_ohm_m2": 13.4, "lowest_plasma_frequency_eV": 3.44, "highest_plasma_frequency_eV": 3.73, "resistivity_times_mean_free_path_along_best_axis_1e-16_ohm_m2": 12.5, "resistivity_times_mean_free_path_along_worst_axis_1e-16_ohm_m2": 15.8, "spin_polarisation_of_current_percent": 67}, "ground_state": {"method": "r²SCAN", "program": "dft", "energy_above_hull_meV_per_atom": 0, "magnetic_order": "ferromagnetic"}, "notes_on_the_results": {"notes": ["The plasma frequency is 3.73 eV in the ab plane and 3.44 along c, with a root mean square of 3.64.", "The resistivity times λ is 12.5 × 10⁻¹⁶ Ω m² in the ab plane and 15.8 along c, with a harmonic mean of 13.4.", "The mean plasma frequency is 3.32 eV for the majority spin and 1.48 eV for the minority spin, which add in squares. In these sums the two spins have 0.60 and 0.07 states per eV and atom, with root-mean-square velocities of 3.01 and 3.94 × 10⁵ m/s. With one relaxation time, the current's spin polarisation is 67%, in favour of the majority spin."]}, "run_times": {"this_property": ["r²SCAN single point with band energies, 35 runs (16 atoms, 1,024 k-points, spin-polarised): from 40 s (bands at 49 k-points) to 90 s (bands at 320 k-points) on 16 vCPUs (AMD EPYC), summing to 33 min.", "BoltzTraP2, band interpolation and Boltzmann transport, 5 runs (16 atoms, 20 bands): from 7 s (49 irreducible k-points) to 35 s (1,909 irreducible k-points) on 4 vCPUs (AMD EPYC), summing to 71 s.", "BoltzTraP2, band interpolation and Boltzmann transport (16 atoms, 20 bands, 5,753 irreducible k-points): 2.5 min on 32 vCPUs (AMD EPYC).", "Together these used 10 vCPU-hours."]}}